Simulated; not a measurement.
{"formula": "BaGe2F6", "space_group": "C2/c", "property": "surface energy and band edges", "of": {"face": "(0 0 1)", "termination": "F, with F at 0.17 Å and F at 0.68 Å beneath it as cut"}, "method": {"name": "r²SCAN on a slab, with HSE06 for the band edges that are marked so", "program": "dft", "known_error": "In our tests on ten faces, ionisation energies were on average 0.4 eV off in HSE06 and 0.8 in r²SCAN, and up to 1.1 and 1.7 too low (MgO), and seven faces' affinities 0.3 and 0.4 eV off on average, and up to 0.9 and 1.2; the surface energy is untested."}, "notes": ["The cut breaks 8.5 Ba–F (2.70 to 2.83 Å) bonds per nm², for the two new faces together.", "The slab is bare and stoichiometric. A learned potential (PET-OMat) chose its cut and starting positions, from which r²SCAN relaxed it, with its middle held. A reconstruction may have been missed.", "The remaining notes are on the crystal's structure and ground state.", "The gap of a halide in r²SCAN is typically 25 to 35% too narrow, by our tests."], "values": {"surface_energy_J_per_m2": 0.21, "ionisation_energy_eV": 6.86, "electron_affinity_eV": 1.87, "ionisation_energy_hse06_eV": 7.31, "electron_affinity_hse06_eV": 1.57, "gap_at_face_eV": 5.0, "tensile_surface_stress_averaged_over_directions_N_per_m": 0.2, "outer_atoms_move_out_from_slab_middle_A": {"F": 0.01}}, "structure": {"cell": {"a": 11.579, "b": 8.097, "c": 8.505, "beta": 126.75}, "sites": [["Ba", "4e", 0, 0.1492, 0.25], ["Ge", "8f", 0.1665, 0.3982, 0.7481], ["F", "8f", 0.1075, 0.3884, 0.1582], ["F", "8f", 0.141, 0.031, 0.0837], ["F", "8f", 0.1976, 0.3661, 0.5592]], "relaxed_in": "r²SCAN", "starting_structure": "a calculated one from the Alexandria database", "slab": {"atoms": 54, "thickness_A": 20.4, "surface_cell": {"a": 7.06, "b": 7.06, "gamma": 110.1}}}, "ground_state": {"method": "r²SCAN", "program": "dft", "energy_above_hull_meV_per_atom": 60, "magnetic_order": "none"}, "run_times": {"this_property": ["The learned potential PET-OMat, first guess at the structure, which DFT may not use (18 atoms): 8 s on 4 vCPUs (AMD EPYC).", "The learned potential PET-OMat, screening and relaxations of candidate slabs, 4 runs: from 1.7 min (at most 128 atoms, 1 face) to 11 min (at most 128 atoms, 14 faces) on 16 vCPUs (AMD EPYC), summing to 22 min.", "r²SCAN relaxation in a fixed cell, 10 runs (9 k-points, cell with vacuum): from 13 s (36 atoms, 7 steps) to 85 s (36 atoms, 10 steps) on 16 vCPUs, summing to 7.5 min.", "r²SCAN single point, 10 runs (9 k-points, cell with vacuum): from 9 s (36 atoms) to 35 s (54 atoms) on 16 vCPUs, summing to 3.9 min.", "r²SCAN single point, 8 runs: from 16 s (18 atoms, 36 k-points) to 42 s (36 atoms, 4 k-points, cell with vacuum) on 4 vCPUs (Intel Xeon), summing to 3.8 min.", "r²SCAN single point with band energies, 5 runs (54 atoms, 9 k-points, bands at 20 k-points, cell with vacuum): 25 s to 2.1 min each on 16 vCPUs, summing to 6.4 min.", "r²SCAN single point with band energies, 2 runs (18 atoms, bands at 1 k-point): 13 s (16 k-points) and 13 s (3×3×3 k-mesh) on 4 vCPUs (Intel Xeon).", "HSE06 single point with band energies (18 atoms, 16 k-points, bands at 2 k-points): 19 s on 16 vCPUs (Intel Xeon).", "HSE06 single point, 5 runs (36 atoms, 4 k-points, cell with vacuum): 23 to 61 s each on 16 vCPUs, summing to 3.8 min.", "Together these used 12 vCPU-hours.", "These runs were for 5 cuts of its faces together."]}}